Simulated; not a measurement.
{"formula": "CaTa2O6", "space_group": "P4_2/mnm", "property": "effective masses", "method": {"name": "r²SCAN without spin–orbit coupling or phonons, as the bare bands' conductivity masses, averaged over each edge's carriers at 300 K", "program": "The DFT code and BoltzTraP2 26.3.1", "known_error": "In our tests against HSE06 with spin–orbit coupling, r²SCAN's mean masses were 8% off for the electrons of 12 semiconductors and 13% off for the holes of nine, which were mostly too light."}, "notes": ["A carrier's mass is the harmonic mean over directions.", "The distance to the next band is the least at one k-point, among the states within 0.1 eV of the edge.", "The remaining notes are on the crystal's structure and ground state.", "In a wide-gap oxide of Ti, V, Nb, Ta, Mo or W, the gap in r²SCAN is typically 0 to 15% below the measured edge of absorption, by our tests."], "values": {"electron_mass_mₑ": 1.8, "electron_masses_by_direction_mₑ": {"in the ab plane": 3.8, "along c": 0.87}, "electron_density_of_states_mass_mₑ": 3.0, "effective_density_of_conduction_states_at_300_K_per_cm3": 1.3e+20, "conduction_bottom_at": "Γ", "distance_to_the_next_conduction_band_eV": 0.43, "hole_mass_mₑ": 2.4, "hole_masses_by_direction_mₑ": {"in the ab plane": 2.3, "along c": 2.7}, "hole_density_of_states_mass_mₑ": 2.5, "effective_density_of_valence_states_at_300_K_per_cm3": 9.7e+19, "valence_top_at": "Γ", "distance_to_the_next_valence_band_eV": 0.17}, "structure": {"cell": {"a": 4.864, "c": 9.561}, "sites": [["Ca", "2a", 0, 0, 0], ["Ta", "4e", 0, 0, 0.3327], ["O", "4f", 0.3246, 0.3246, 0], ["O", "8j", 0.2874, 0.2874, 0.3084]], "relaxed_in": "r²SCAN", "starting_structure": "a guess, made by putting other elements into another crystal's structure, and relaxing or resizing it with learned potentials"}, "ground_state": {"method": "r²SCAN", "program": "dft", "energy_above_hull_meV_per_atom": 75, "magnetic_order": "none"}, "notes_on_the_results": {"notes": ["The remaining notes are on the crystal's structure and ground state.", "The crystal lies 75 meV per atom above another structure of this formula, a measured one (COD 9012587) in space group Pnma."]}, "run_times": {"this_property": ["r²SCAN single point with band energies, 3 runs (18 atoms, 75 k-points): from 8 s (bands at 1 k-point) to 14 s (bands at 32 k-points) on 4 vCPUs (AMD EPYC), summing to 35 s.", "r²SCAN single point with band energies, 4 runs (18 atoms, 75 k-points): from 11 s (bands at 235 k-points) to 14 s (bands at 320 k-points) on 16 vCPUs (AMD EPYC), summing to 51 s.", "BoltzTraP2, band interpolation and Boltzmann transport (18 atoms, 4 bands, 401 irreducible k-points): 9 s on 4 vCPUs (AMD EPYC).", "Together these used 17 vCPU-minutes."]}}